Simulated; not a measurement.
{"formula": "TaVRh2", "space_group": "P4/mmm", "property": "altermagnetism and spin splitting", "method": {"name": "r²SCAN", "program": "dft", "known_error": "Its classing of a given order agreed with a second analysis for all 137 antiferromagnets in our tests, so it is as sure as the calculated order and structure."}, "notes": ["The values leave out spin–orbit coupling.", "The remaining notes are on the crystal's structure and ground state.", "r²SCAN can give a metal moments that are too large, or that the real one lacks, and can choose the wrong order."], "caution": "The crystal's structure or ground state is in some doubt; see the notes after the results.", "values": {"is_altermagnet": false, "largest_spin_moment_within_a_sphere_μB": 1.57}, "structure": {"cell": {"a": 3.985, "c": 3.711}, "sites": [["Ta", "1a", 0, 0, 0], ["V", "1c", 0.5, 0.5, 0], ["Rh", "2e", 0, 0.5, 0.5]], "relaxed_in": "r²SCAN", "starting_structure": "a calculated one from the Alexandria database"}, "ground_state": {"method": "r²SCAN", "program": "dft", "energy_above_hull_meV_per_atom": 32, "magnetic_order": "antiferromagnetic"}, "notes_on_the_results": {"notes": ["In the calculated order, spins are opposed in all of the V–V pairs at 3.71 Å and in half at 3.98 Å. The real crystal's pattern can be another.", "It isn't an altermagnet, since a translation takes one spin's atoms to the other's, which makes the two spins' bands the same at every k-point. None of the orders that were searched is one.", "The remaining notes are on the crystal's structure and ground state.", "In its magnetic order, a distortion strains the crystal by up to 0.8%, which is averaged out in the structure that is given."]}}